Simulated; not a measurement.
{"film": "amorphous Ga–Zn oxide (Ga:Zn = 1:5)", "defect": "an oxygen vacancy", "method": "Plane-wave PAW DFT in VASP 6.6.1, with the potentials In_d, Ga_d_GW, Zn, O and H, at 450 eV, in a periodic amorphous cell of about 72 metal atoms, made self-consistent at the one k-point (¼, ¼, ¼). Each run begins with a rough one in PBEsol, which in a charged cell gives a BRMIX warning, as it starts from neutral atoms. Every run is a single point at a structure that r²SCAN relaxed in our DFT code, in a cell that a learned potential had quenched. A defect's structure is a minimum from a search about one site. It needn't be the lowest there, nor its charge the stable one. The cell has one defect for about 100 O, and a uniform background cancels any charge. Its O are matched to the perfect film's by the least movement, which also names any vacant site, and a distance from the defect is from the nearest of that site and its H. r²SCAN and LAK are meta-GGAs, and HSE06 is a screened hybrid. A quadrupole coupling, as NMR sees it, is C_Q = eQV_zz/h, where V_zz is the largest principal value in size of the electric field gradient at the nucleus, with the atoms at rest and no spin. η is that tensor's asymmetry, from 0 to 1, and near 1 the sign of C_Q means little. Q is 2.85783 for ²H, −25.58 for ¹⁷O, 772 for ¹¹⁵In, 107 for ⁷¹Ga and 122 for ⁶⁷Zn, in mb (Pyykkö, Mol. Phys. 116, 1328, 2018), the last good to 8%. The cores are frozen, so their polarisation is left out. The atoms described are any H, any hydroxyl's O, the nearest metal to any H on metal and, where electrons are trapped, the nearby metal or pair of metals whose spheres gain most s electrons in r²SCAN. Beside an H, those must also match the metals that hold the electrons in our DFT code. If that leaves no O or no metal, the most changed one is added, which is that within 4 Å whose 1s level the defect moves most, up or down. In, Ga and Zn count as bonded to O within 2.65, 2.35 and 2.5 Å, and to H within 2.45, 2.2 and 2.25, and H to O within 1.3.", "film's_making": "The film is modelled by 7 cubic, periodic and stoichiometric cells of 150 atoms, with no surface and no hydrogen of their own. A learned potential cooled each from a melt, at 30 K/ps from 1,900 to 700 K, at no pressure. Most compositions were cooled more slowly, but those like this one then tend to crystallise. 1 more of this film's cells was dropped for beginning to crystallise. r²SCAN relaxed the cells to zero pressure, though a cube keeps a shear stress of about 1 GPa, and aged them: it put a vacancy (neutral, and +2) or a proton at each O, or a hydride beside each metal atom, relaxed, undid that and relaxed again, and kept any form that was over 0.04 eV lower with no O–O or metal–metal bond. A wider search can still find lower ones. A sputtered or ALD film isn't made so, and its structure may differ.", "known_errors": "Against PySCF's r²SCAN with all electrons in 11 small molecules, the gradients at In, Ga and Zn were on average 10 to 12% too small with the usual potentials, and 2 to 4% with semicore ones, which free the next s and p shells. With either they were about 4% too small at O, and 3% too large at H. In four cells of amorphous InGaZnO₄, semicore potentials raised In's by 10%, Ga's by 9% and Zn's by 4%. No value here is corrected for that. In five defects' cells with the usual potentials, a cutoff of 600 eV or four k-points moved an element's in r²SCAN by under 1% on average. No larger cell was tried, and no second code has repeated a film.", "lab_check": "Against seven measured couplings of Zn, Ga and O in crystalline oxides and hydroxides, r²SCAN's median miss was 20%, which misses our bar of 15%, LAK's 20% and HSE06's 18%. r²SCAN's were 20 to 26% too small at three Ga, 43% at the one Zn, and up to 17% too large at three O. With semicore potentials, which we tried afterwards, its median miss was 18%. We found none at In or H, or in a film.", "series": "Quadrupole couplings: oxygen vacancies in amorphous Ga–Zn oxide (Ga:Zn = 1:5)", "cell": {"name": "cell 3, site 146", "atoms_with_no_defect": "Ga12 Zn60 O78", "side_Å": 12.41, "film's_density_g/cm³": 5.27}, "charge": "0", "metals_about_the_vacant_site_in_the_perfect_film": "GaZn3", "atoms_within_4_Å_of_the_defect_or_described_below,_by_their_numbers_in_this_cell,_xyz_in_Å": "the vacant site: 0.00 0.00 0.00; Zn 67: 1.11 -1.06 -0.17; Zn 66: -1.02 0.05 1.26; Zn 27: -0.87 -0.07 -1.37; O 140: -1.03 1.88 -1.30; Ga 11: 0.40 2.57 -0.41; O 105: 0.25 -0.07 2.80; O 77: 0.84 2.38 1.37; O 121: 2.61 -0.54 -1.44; O 80: 1.84 1.99 -1.44; O 104: 0.69 -2.77 -1.17; O 93: -2.36 1.63 1.32; Zn 35: 2.12 -0.21 2.41; O 98: -0.01 -0.28 -3.21; O 101: 2.15 -2.01 1.39; O 100: -2.51 -1.00 -1.92; Zn 52: 1.67 0.67 -2.84; Zn 60: -2.81 2.18 -0.60; O 146: -2.29 -0.79 2.69; Zn 48: 0.58 -2.11 -2.99; Zn 46: 3.53 1.04 -0.57; Zn 15: 0.36 1.81 3.25; O 86: 3.52 0.69 1.43; Zn 25: -0.67 -3.84 -0.29", "nuclei": [{"nucleus": "¹⁷O of atom 140", "is": "the most changed O within 4 Å", "neighbours_(and_how_many_O_each_metal_has)": "Ga at 1.82 Å (4 O), Zn at 1.93 Å (4 O), Zn at 1.96 Å (3 O)", "from_the_defect_Å": 2.5, "in_the_perfect_film": "Ga at 1.86 Å (4 O), Zn at 2.00 Å (4 O), Zn at 2.01 Å (4 O), Zn at 2.16 Å (4 O)", "moved_from_there_Å": 0.23, "in_the_perfect_film_in_r²SCAN": {"C_Q_MHz": -3.42, "η": 0.88}, "C_Q_MHz": {"r²SCAN": -4.39, "LAK": -4.25, "HSE06": -4.58}, "η": {"r²SCAN": 0.74, "LAK": 0.68, "HSE06": 0.72}}, {"nucleus": "⁶⁷Zn of atom 67", "is": "a metal with a share of the trapped electrons", "neighbours": "O at 2.02, 2.03 and 2.11 Å; nearest metal Zn at 2.51 Å", "from_the_defect_Å": 1.54, "in_the_perfect_film": "O at 1.95, 1.97, 1.98 and 1.99 Å; nearest metal Zn at 2.86 Å", "moved_from_there_Å": 0.46, "s_electrons_gained_in_r²SCAN": 0.06, "in_the_perfect_film_in_r²SCAN": {"C_Q_MHz": 7.2, "η": 0.74}, "C_Q_MHz": {"r²SCAN": -9.7, "LAK": -10.9, "HSE06": -11.1}, "η": {"r²SCAN": 0.72, "LAK": 0.62, "HSE06": 0.64}}, {"nucleus": "⁶⁷Zn of atom 27", "is": "a metal with a share of the trapped electrons", "neighbours": "O at 1.96, 1.97 and 2.04 Å; nearest metal Zn at 2.51 Å", "from_the_defect_Å": 1.63, "in_the_perfect_film": "O at 1.92, 1.94, 2.01 and 2.02 Å; nearest metal Ga at 2.74 Å", "moved_from_there_Å": 0.46, "s_electrons_gained_in_r²SCAN": 0.05, "in_the_perfect_film_in_r²SCAN": {"C_Q_MHz": 19.5, "η": 0.43}, "C_Q_MHz": {"r²SCAN": -13.7, "LAK": 14.0, "HSE06": 14.0}, "η": {"r²SCAN": 0.95, "LAK": 0.93, "HSE06": 0.89}}], "other_atoms_within_4_Å": {"columns": "the atom (and its neighbours), its distance from the defect in Å, C_Q in MHz in the perfect film in r²SCAN, the same here in r²SCAN, LAK and HSE06, and η here in r²SCAN", "rows": ["Zn 66 (3 O, was 4 O) 1.63 30.8 19.3 20.2 20.1 0.14", "Ga 11 (4 O) 2.63 22.3 -18.3 -18.5 -19.3 0.74", "O 105 (Zn4) 2.81 1.71 1.28 1.30 1.36 0.82", "O 77 (GaZn2) 2.87 4.69 4.85 4.61 4.98 0.91", "O 121 (Zn4) 3.03 1.72 -1.46 -1.36 -1.46 0.79", "O 80 (GaZn3) 3.07 -2.95 -2.96 -2.85 -3.07 0.35", "O 104 (Zn4) 3.08 1.98 -1.85 -1.73 -1.98 0.76", "O 93 (Zn4) 3.16 -1.74 -2.09 -2.00 -2.13 0.16", "Zn 35 (4 O) 3.22 39.0 38.6 39.4 38.9 0.71", "O 98 (Zn4) 3.22 -1.30 -2.03 -1.95 -2.10 0.82", "O 101 (Zn5, was Zn4) 3.26 -1.17 1.62 1.47 1.70 0.80", "O 100 (Zn4) 3.32 2.35 1.88 1.82 1.95 0.53", "Zn 52 (4 O) 3.36 -19.5 20.1 20.5 20.6 0.84", "Zn 60 (4 O) 3.60 -18.5 -15.5 -15.7 -16.1 0.59", "O 146 (Zn4) 3.62 2.15 2.76 2.69 2.78 0.18", "Zn 48 (4 O) 3.71 -9.3 -9.6 -9.8 -9.9 0.37", "Zn 46 (5 O) 3.72 10.7 -9.0 -9.2 -9.2 0.83", "Zn 15 (4 O) 3.74 -28.4 -29.6 -29.8 -31.2 0.53", "O 86 (Zn4) 3.86 3.47 3.51 3.38 3.57 0.22", "Zn 25 (4 O) 3.91 -18.6 -19.5 -19.7 -20.4 0.23"]}, "run_times": ["r²SCAN ground state, with core levels and field gradients, in VASP, 2 runs (149 to 150 atoms): 329 to 513 s each on 16 vCPUs (AMD EPYC).", "LAK ground state, with core levels and field gradients, in VASP (149 atoms): 757 s on 16 vCPUs (AMD EPYC).", "HSE06 ground state, with core levels and field gradients, in VASP (149 atoms): 2,478 s on 16 vCPUs (AMD EPYC)."]}